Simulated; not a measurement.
{"formula": "LaNiSi", "space_group": "P-6m2", "property": "plasma frequency and Fermi velocity", "method": {"name": "r²SCAN", "program": "The DFT code and BoltzTraP2 26.3.1", "known_error": "In our tests on 28 metals, its plasma frequencies missed the measured ones by 13% in the median and were mostly too high, most of all in the magnets Fe and FeSn, at 1.7 and 2.6 times the measured."}, "notes": ["BoltzTraP2 interpolated the bands from 240 irreducible k-points. The sums over the Fermi surface are at 300 K, without spin–orbit coupling. The plasma frequency is Drude's, unscreened. All electrons are taken to have one mean free path λ, which isn't calculated. Correlations that make electrons heavier are left out."], "caution": "The crystal's structure or ground state is in some doubt; see the notes after the results.", "values": {"plasma_frequency_eV": 4.12, "rms_fermi_velocity_1e5_m_per_s": 4.31, "resistivity_times_mean_free_path_1e-16_ohm_m2": 13.8, "lowest_plasma_frequency_eV": 2.08, "highest_plasma_frequency_eV": 4.82, "resistivity_times_mean_free_path_along_best_axis_1e-16_ohm_m2": 10.5, "resistivity_times_mean_free_path_along_worst_axis_1e-16_ohm_m2": 36.3}, "structure": {"cell": {"a": 4.033, "c": 4.385}, "sites": [["La", "1a", 0, 0, 0], ["Ni", "1d", "1/3", "2/3", 0.5], ["Si", "1f", "2/3", "1/3", 0.5]], "relaxed_in": "r²SCAN", "starting_structure": "a calculated one from the Alexandria database"}, "ground_state": {"method": "r²SCAN", "program": "dft", "energy_above_hull_meV_per_atom": 35, "magnetic_order": "none"}, "notes_on_the_results": {"notes": ["The plasma frequency is 4.82 eV in the ab plane and 2.08 along c, with a root mean square of 4.12. On their own k-mesh, these sums have 0.72 states per eV and atom at the Fermi level.", "The resistivity times λ is 10.5 × 10⁻¹⁶ Ω m² in the ab plane and 36.3 along c, with a harmonic mean of 13.8.", "The remaining notes are on the crystal's structure and ground state.", "The crystal lies 35 meV per atom above another structure of this formula, one from Alexandria in space group P2_13.", "Another structure of this formula, one from the Materials Project in space group I4_1md, lies 9 meV per atom below the crystal."]}, "run_times": {"this_property": ["r²SCAN single point with band energies, 3 runs (3 atoms, 900 k-points): from 17 s (bands at 114 k-points) to 27 s (bands at 320 k-points) on 4 vCPUs (Intel Xeon), summing to 64 s.", "BoltzTraP2, band interpolation and Boltzmann transport, 2 runs (3 atoms, 4 bands): 5 s (114 irreducible k-points) and 5 s (240 irreducible k-points) on 4 vCPUs (AMD EPYC).", "Together these used 4.9 vCPU-minutes."]}}